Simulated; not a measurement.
{"formula": "Ta2Se3", "space_group": "P2_1/m", "property": "pair of antisites", "of": {"defect": "Se and Ta on each other's sites", "charge": 0}, "method": {"name": "r²SCAN supercell, relaxed in a fixed cell", "program": "dft", "known_error": "It wasn't checked against measurement; in seven tests a larger cell changed it by up to 0.34 eV, and may change it by more where the two atoms aren't neighbours or leave their sites."}, "notes": ["An element's sites are numbered in the order in which the structure lists them.", "The values leave out spin–orbit coupling.", "The remaining notes are on the crystal's structure and ground state.", "A real form can lie above another if it is made at high pressure or temperature. DFT can also misrank two forms, as r²SCAN puts rutile above anatase, and hcp Co above bcc."], "caution": "The crystal's structure or ground state is in some doubt; see the notes after the results.", "structure": {"cell": {"a": 6.608, "b": 3.427, "c": 9.282, "beta": 104.54}, "sites": [["Ta", "2e", 0.1141, 0.25, 0.1331], ["Ta", "2e", 0.3245, 0.25, 0.5008], ["Se", "2e", 0.5251, 0.25, 0.2953], ["Se", "2e", 0.729, 0.25, 0.0125], ["Se", "2e", 0.9666, 0.25, 0.6579]], "relaxed_in": "r²SCAN", "starting_structure": "a calculated one from the Materials Project"}, "values": {"energy_to_exchange_two_nearby_atoms_eV": null}, "ground_state": {"method": "r²SCAN", "program": "dft", "energy_above_hull_meV_per_atom": 19, "magnetic_order": "none"}, "notes_on_the_results": {"notes": ["Its energy isn't settled. The crystal itself has a lower form, into which the defect lets it relax. With both atoms back on their own sites, the supercell of 60 atoms relaxes to 5 meV per atom under the crystal, or 0.28 eV in all. There Ta has moved furthest, by 0.26 Å, and to within 0.1 Å the space group is P2_1/c. In a metal, so small a gain may come from the sampling of k-points. A pair that lies 0.28 eV above the cheapest fails a check. In a supercell of 60 atoms that repeats every 10.0 Å, the calculation gave 6.01 eV for the exchange of Se1–Ta2 (4.29 Å). The swap is set against the supercell relaxed without it, which lies 0.28 eV under the undistorted crystal. A lone swap's energy in this crystal may be very different, so nothing here counts as a value. A learned potential (PET-OMat) gave DFT its first guess.", "The remaining notes are on the crystal's structure and ground state.", "Another structure of this formula, one built by analogy with a form of Nb₂Te₃, in space group C2/m, lies 6 meV per atom below the crystal."]}, "run_times": {"this_property": ["The learned potential PET-OMat, relaxations of a supercell with an antisite pair, 2 runs (60 atoms): 34 s (6 defect positions) and 45 s (12 defect positions) on 16 vCPUs (Intel Xeon).", "r²SCAN relaxation in a fixed cell, 21 runs (60 atoms, 18 k-points): from 2.1 min (8 steps) to 7.5 min (22 steps) on 16 vCPUs (AMD EPYC), summing to 81 min.", "r²SCAN single point, 45 runs: from 18 s (10 atoms, 720 k-points) to 6.7 min (60 atoms, 120 k-points) on 16 vCPUs (AMD EPYC), summing to 2.5 h.", "r²SCAN single point (10 atoms, 108 k-points): 16 s on 4 vCPUs (AMD EPYC).", "Together these used 61 vCPU-hours.", "Its runs, timed or not, include those on the perfect crystal."]}}